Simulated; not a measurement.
{"formula": "BiZrO4", "space_group": "P-1", "property": "band gap under pressure", "method": {"name": "r²SCAN, from cells of slightly less and more volume with the shape and atoms relaxed, at 0 K", "program": "dft", "known_error": "In our tests of r²SCAN on nine mostly stiff crystals without moments, the gap's dE/d ln V was on average 1.0 eV from the measured one and its dE/dP 7 meV per GPa, though a soft crystal's error per GPa can be many times that."}, "notes": ["The slopes leave out spin–orbit coupling, which can change them.", "The remaining notes are on the crystal's structure and ground state.", "The gap in r²SCAN is typically 20 to 30% too narrow, by our tests."], "caution": "Some of these results are doubtful; see the notes after them.", "structure": {"cell": {"a": 5.372, "b": 7.734, "c": 7.728, "alpha": 95.27, "beta": 88.66, "gamma": 94.99}, "sites": [["Bi", "2i", 0.2242, 0.3334, 0.1807], ["Bi", "2i", 0.2492, 0.8669, 0.1423], ["Zr", "2i", 0.2647, 0.3551, 0.6748], ["Zr", "2i", 0.3023, 0.8412, 0.6083], ["O", "2i", -0.0032, 0.0981, 0.2158], ["O", "2i", 0.0595, 0.7931, 0.4032], ["O", "2i", 0.1145, 0.3084, 0.9236], ["O", "2i", 0.1038, 0.5868, 0.6895], ["O", "2i", 0.4447, 0.1005, 0.6409], ["O", "2i", 0.4191, 0.3391, 0.426], ["O", "2i", 0.4048, 0.5802, 0.1799], ["O", "2i", 0.4972, 0.8377, 0.8648]], "relaxed_in": "r²SCAN", "starting_structure": "a calculated one from the Materials Project"}, "values": {"gap_slope_with_pressure_meV_per_GPa": null, "gap_slope_with_log_volume_eV": null, "least_direct_gap_slope_with_log_volume_eV": null, "hydrostatic_bulk_modulus_GPa": null}, "ground_state": {"method": "r²SCAN", "program": "dft", "energy_above_hull_meV_per_atom": 44, "band_gap_eV": 1.47, "band_gap_with_spin_orbit_eV": 1.47, "magnetic_order": "none"}, "notes_on_the_results": {"notes": ["Under pressure the structure rearranges, with atoms moving by up to 0.19 Å, so the numbers that follow may be far off, and don't count as results. With 2% less and more volume (steps of 0.02 in ln V), and the shape and atoms relaxed, the pressure changes by +1.28 and −2.79 GPa, which is a bulk modulus of 102 GPa. Each 1% of volume changes a by 0.37%, b by 0.37% and c by 0.29%, and the angles too. The r²SCAN gap changes by −126 meV when squeezed and by +106 meV when stretched. Those make no single slope. The squeezed side alone gives a dE/d ln V of 6.29 eV and the stretched side 5.30, and neither counts as a result. The least direct gap changes by −126 meV when squeezed and by +106 meV when stretched. Those make no single slope. The squeezed side alone gives a dE/d ln V of 6.29 eV and the stretched side 5.30, and neither counts as a result.", "The remaining notes are on the crystal's structure and ground state.", "The crystal's relaxation moved far from the starting structure.", "Learned potentials relaxed some other structures of this formula and put them higher, and DFT didn't calculate them, so one may still be lower."]}, "run_times": {"this_property": ["r²SCAN relaxation in a fixed cell, 11 runs (24 atoms, 128 k-points): from 49 s (6 steps) to 1.8 min (7 steps) on 16 vCPUs (AMD EPYC), summing to 14 min.", "r²SCAN single point with band energies, 3 runs (24 atoms, 36 k-points, bands at 67 k-points): 12 to 15 s each on 16 vCPUs (AMD EPYC), summing to 41 s.", "Together these used 3.8 vCPU-hours."]}}